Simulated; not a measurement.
{"formula": "Sr2Ag3Zn4Sn", "space_group": "P-4m2", "property": "orbital make-up of the electronic states", "method": {"name": "r²SCAN, with Löwdin's projections of the states", "program": "our DFT code", "known_error": "In our tests on 61 crystals, our DFT code and VASP agreed within 0.05 eV on a centre and 1 point on a share nine times in ten, but another choice of orbitals often changes a share by 10 to 60% of itself, and typically moves a centre by 0.1 eV, or by 0.3 for an early metal's d and 0.7 for a metal's p."}, "notes": ["Our DFT code projects the states on free atoms' orbitals, made orthogonal by Löwdin's method, and our own script averages over energy, so counts and shares are approximate.", "A shell's centre is the mean energy of the middle 80% of its filled states, over all its element's atoms, and its marks are the means around their 10% and 90% points. Its count includes its share of the bonds, so a formally empty shell has one too.", "In our tests against measurement (in arXiv:1505.05245 and arXiv:2007.11150), r²SCAN put the d states of Zn and Cd 1.6 to 3.2 eV too high.", "Energies are from the Fermi level, and states are counted down to −12 eV, or −17 for Zn 3d, Sn 5s and Sn 5p. A shell may have gaps between its marks, so its centre is a mean and needn't be a level. Weight in a distant band can pull a mark far out, and the centre too.", "Densities of states are of both spins, and are converged to about 5%, except beside narrow peaks and in dips. Those at the Fermi level are averaged over about 0.1 eV, so beside a steep edge they take in its tail.", "The empty d shell of Sr is projected on for the shares, and not for the counts.", "The d shell of Sr is wide enough to take in part of the neighbours' states, so its weight at the Fermi level can be too high.", "These states are calculated without spin–orbit coupling, which would split Sn 5p."], "caution": "Some of these results are doubtful; see the notes after them.", "structure": {"cell": {"a": 4.46, "c": 11.126}, "sites": [["Sr", "2g", 0, 0.5, 0.2538], ["Ag", "1a", 0, 0, 0], ["Ag", "2g", 0, 0.5, 0.6254], ["Zn", "1c", 0.5, 0.5, 0.5], ["Zn", "1d", 0, 0, 0.5], ["Zn", "2g", 0, 0.5, 0.8579], ["Sn", "1b", 0.5, 0.5, 0]], "relaxed_in": "r²SCAN", "starting_structure": "a calculated one from the Alexandria database"}, "values": {"filled_shells": {"Ag 4d": {"electrons_per_atom": 9.9, "centre_eV": -5.18, "lower_mark_eV": -6.2, "upper_mark_eV": -4.5}, "Zn 3d": {"electrons_per_atom": 10.0, "centre_eV": -7.52, "lower_mark_eV": -7.7, "upper_mark_eV": -7.1}, "Sn 5s": {"electrons_per_atom": 1.7, "centre_eV": -7.44, "lower_mark_eV": -9.3, "upper_mark_eV": -2.9}, "Sn 5p": {"electrons_per_atom": 3.9, "centre_eV": -2.68, "lower_mark_eV": -6.2, "upper_mark_eV": -0.6}}, "states_at_the_fermi_level_per_eV_per_atom": 0.51, "mean_states_per_eV_per_atom_in_ranges_from_the_fermi_level": {"−1.5 to 0 eV": 0.37, "−0.3 to 0 eV": 0.43, "0 to 0.3 eV": 0.47, "0 to 1.5 eV": 0.4}, "shares_at_the_fermi_level_percent": {"Sr 4d": 34, "Sn 5p": 10, "Ag 4d": 3, "Sn 5s": 1, "Zn 3d": 1, "the rest": 51}, "states_at_the_fermi_level_per_eV_per_atom_of_its_element": {"Sr 4d": 0.87, "Ag 4d": 0.047, "Zn 3d": 0.007, "Sn 5s": 0.037, "Sn 5p": 0.53}}, "ground_state": {"method": "r²SCAN", "program": "our DFT code", "energy_above_hull_meV_per_atom": 80, "magnetic_order": "none"}, "notes_on_the_results": {"notes": ["Within 1.5 eV of the Fermi level the density of states, per eV and atom and averaged over about 0.1 eV, is highest (0.51) at the Fermi level. Within 1.5 eV of the Fermi level it is lowest (0.29) at +1.30 eV.", "The rest of the states lies in shells that aren't named, such as most elements' outer s, or in no orbital, as between the atoms. At the Fermi level it is so large that the named shells are a poor description. Most metals' empty p shells aren't projected on, so their neighbours' counts and shares take in part of that weight."]}, "run_times": {"this_property": ["Our DFT code, r²SCAN single point with density of states, 2 runs (10 atoms, 256 k-points, 1,350-point k-mesh for the density of states): 33 to 44 s each on 16 vCPUs (AMD EPYC).", "Of these, the runs added for the analysis of the shells (methods run: r²SCAN) used 12 vCPU-minutes.", "Of these, the runs added for the analysis of the Fermi level (methods run: r²SCAN) used 8.8 vCPU-minutes.", "A calculation may also rest on runs that weren't added for it."]}}